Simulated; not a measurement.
{"formula": "Sc4Pd2CuGa", "space_group": "R-3m", "property": "plasma frequency and Fermi velocity", "method": {"name": "r²SCAN", "program": "The DFT code and BoltzTraP2 26.3.1", "known_error": "In our tests on 28 metals, its plasma frequencies missed the measured ones by 13% in the median and were mostly too high, most of all in the magnets Fe and FeSn, at 1.7 and 2.6 times the measured."}, "notes": ["BoltzTraP2 interpolated the bands from 396 irreducible k-points. The sums over the Fermi surface are at 300 K, without spin–orbit coupling. The plasma frequency is Drude's, unscreened. All electrons are taken to have one mean free path λ, which isn't calculated. Correlations that make electrons heavier are left out."], "structure": {"cell": {"a": 4.659, "c": 22.881}, "sites": [["Sc", "6c", 0, 0, 0.122], ["Sc", "6c", 0, 0, 0.3726], ["Pd", "6c", 0, 0, 0.2473], ["Cu", "3a", 0, 0, 0], ["Ga", "3b", 0, 0, 0.5]], "relaxed_in": "r²SCAN", "starting_structure": "a calculated one from the Alexandria database"}, "values": {"plasma_frequency_eV": 4.43, "rms_fermi_velocity_1e5_m_per_s": 4.82, "resistivity_times_mean_free_path_1e-16_ohm_m2": 12.6, "lowest_plasma_frequency_eV": 4.35, "highest_plasma_frequency_eV": 4.47, "resistivity_times_mean_free_path_along_best_axis_1e-16_ohm_m2": 12.5, "resistivity_times_mean_free_path_along_worst_axis_1e-16_ohm_m2": 12.9}, "ground_state": {"method": "r²SCAN", "program": "dft", "energy_above_hull_meV_per_atom": 15, "magnetic_order": "none"}, "notes_on_the_results": {"notes": ["The plasma frequency is 4.47 eV in the ab plane and 4.35 along c, with a root mean square of 4.43. On their own k-mesh, these sums have 0.58 states per eV and atom at the Fermi level.", "The resistivity times λ is 12.5 × 10⁻¹⁶ Ω m² in the ab plane and 12.9 along c, with a harmonic mean of 12.6."]}, "run_times": {"this_property": ["r²SCAN single point with band energies, 2 runs (8 atoms, 338 k-points): 17 s (bands at 58 k-points) and 25 s (bands at 144 k-points) on 4 vCPUs (AMD EPYC).", "r²SCAN single point with band energies, 3 runs (8 atoms, 338 k-points): from 12 s to 15 s (both of those: bands at 320 k-points) on 16 vCPUs (AMD EPYC), summing to 41 s.", "BoltzTraP2, band interpolation and Boltzmann transport, 3 runs (8 atoms, 5 bands): from 5 s (58 irreducible k-points) to 5 s (396 irreducible k-points) on 4 vCPUs (AMD EPYC), summing to 15 s.", "Together these used 15 vCPU-minutes."]}}